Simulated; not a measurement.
{"formula": "NH4AgMoS4", "space_group": "I-4", "property": "relaxed structure and formation energy", "method": {"name": "r²SCAN+rVV10", "program": "dft", "known_error": "On molecular and organic crystals with hydrogen in our tests, none with a Hubbard U, it put 14 formation energies 0.1 eV per atom below their measured enthalpies, and made volumes 5% too small, on average. Its competing phases and elements may have used any of our builds. Put on one zero, their energies agreed within 0.13 meV per atom in nine of ten, but about one magnetic run in fifty ended in another state."}, "notes": ["A learned potential took the relaxation's first steps, and DFT finished it. No distortion of lower symmetry was looked for, except any that an order of spins or orbitals brings, so the crystal may be unstable against one.", "The hull is built from a list of measured and predicted phases of these elements, in the same method. Most of those were relaxed by a learned potential and then loosely by DFT, which in a few left the potential's cell as it was.", "In our tests the cohesive energies of 22 transition metals missed by 0.4 eV per atom on average, and a compound carries its elements' errors in proportion.", "The formation energy leaves out zero-point energy, which matters with so much hydrogen, and in our tests those of compounds rich in N–H bonds lay 0.06 to 0.19 eV per atom below their measured enthalpies.", "Our list of phases has no other structure of this formula, so none was compared.", "r²SCAN+rVV10 puts Cu's and Ag's filled d levels too high, so such a compound's gap is typically 0.6 to 1.1 eV too narrow, and can close."], "structure": {"cell": {"a": 7.889, "c": 5.778}, "sites": [["Ag", "2a", 0, 0, 0], ["Mo", "2b", 0, 0, 0.5], ["N", "2c", 0, 0.5, 0.25], ["H", "8g", 0.0444, 0.4022, 0.3506], ["S", "8g", 0.121, 0.7976, 0.7069]], "relaxed_in": "r²SCAN+rVV10", "before_relaxation": {"source": "a calculated one from the Materials Project", "space_group": "I-4", "cell": {"a": 8.261, "c": 5.869}, "sites": [["Ag", "2a", 0, 0, 0], ["Mo", "2b", 0, 0, 0.5], ["N", "2c", 0, 0.5, 0.25], ["H", "8g", 0.0328, 0.4017, 0.3501], ["S", "8g", 0.1157, 0.8053, 0.7052]]}}, "values": {"formation_energy_eV_per_atom": -0.425, "energy_above_hull_meV_per_atom": 56, "cohesive_energy_eV_per_atom": 3.66, "band_gap_eV": 1.42, "gap_is_direct": false, "least_direct_gap_eV": 1.73, "density_g_per_cm3": 3.23, "volume_Å3_per_atom": 16.34, "magnetic_order": "none", "dimensions_of_bonding": 1, "is_polar": false, "nearest_neighbours_Å": {"N–H": 1.03, "Mo–S": 2.21, "Ag–S": 2.52}, "neighbours": {"Ag": "4 S at 2.52 Å and 2 Mo at 2.89 Å [AgS₄ tetrahedron, angles 95 to 117°]", "Mo": "4 S at 2.21 Å and 2 Ag at 2.89 Å [MoS₄ tetrahedron, angles 107 to 115°]", "N": "4 H at 1.03 Å", "H": "1 N at 1.03 Å, facing 1 S at 2.57 Å (N–H···S 138°)", "S": "1 Mo at 2.21 Å and 1 Ag at 2.52 Å (Mo–S–Ag 75°)"}, "lowest_mixture_of_other_formulas": [{"formula": "(NH4)2S5", "space_group": "P2_1/c", "share_of_atoms": 0.341, "formation_energy_eV_per_atom": -0.3, "structure_is_from": "the Materials Project"}, {"formula": "MoS2", "space_group": "P6_3/mmc", "share_of_atoms": 0.273, "formation_energy_eV_per_atom": -0.991, "structure_is_from": "the Materials Project"}, {"formula": "(NH4)2S", "space_group": "Fm-3m", "share_of_atoms": 0.25, "formation_energy_eV_per_atom": -0.377, "structure_is_from": "OQMD"}, {"formula": "Ag2S", "space_group": "P2_1/c", "share_of_atoms": 0.136, "formation_energy_eV_per_atom": -0.107, "structure_is_from": "the Materials Project"}], "energy_above_that_mixture_meV_per_atom": 56}, "notes_on_the_results": {"notes": ["Through its 4 S, Ag shares edges with 2 Mo. Through its 4 S, Mo shares edges with 2 Ag. That count leaves out N.", "The strongest bonds, judged by their lengths, form chains and separate NH₄ groups, and the shortest contact between those is H–S at 2.57 Å. Between atoms other than H it is N–S at 3.40 Å.", "The formation energy is relative to fcc Ag, bcc Mo, N₂ molecules, H₂ molecules and orthorhombic S₈.", "No moments survive from a start with parallel spins.", "The band gap is indirect, from a point near k = (0.47, 0.15, 0.51) to the zone-boundary point k = (1, 0, 0). The least direct gap lies at a point near k = (0.01, 0.02, 0.67). Here k is in the reciprocal axes of the conventional cell."]}, "run_times": {"relaxation_and_ground_state": ["r²SCAN+rVV10 single point (11 atoms, 45 k-points, spin-polarised): 9 s on 4 vCPUs (AMD EPYC).", "r²SCAN+rVV10 relaxation (11 atoms, 45 k-points, 9 steps): 15 s on 4 vCPUs (AMD EPYC).", "r²SCAN+rVV10 relaxation (11 atoms, 256 k-points, 2 steps): 7 s on 16 vCPUs (AMD EPYC).", "r²SCAN+rVV10 single point with band energies (11 atoms, 45 k-points, bands at 77 k-points): 7 s on 16 vCPUs (AMD EPYC).", "r²SCAN+rVV10 single point with band energies, 3 runs (11 atoms, 45 k-points): from 10 s (bands at 17 k-points) to 13 s (bands at 52 k-points) on 4 vCPUs (AMD EPYC), summing to 34 s.", "Together these used 7.6 vCPU-minutes."]}}